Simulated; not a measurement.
{"reaction": "Pt(iPr-amd)2 + H2O → Pt(OH)(iPr-amd) + HiPr-amd", "what": "Exchange of iPr-amd in bis(N,N'-diisopropylacetamidinato)platinum with H2O, in the gas", "ligands": {"iPr-amd": "N,N'-diisopropylacetamidinato", "OH": "hydroxo"}, "about": "Each species is calculated as one uncharged molecule in vacuum, in its lowest form found, whatever its form in a real solid, liquid or vapour. Molecules are chosen to fill series, and some have never been made.", "series": ["Exchange of iPr-amd in M(iPr-amd)2 with H2O, in the gas", "Exchange of X in PtX2 with H2O, in the gas"], "method": {"program": "The DFT code, in Gaussian basis sets, with all electrons and scalar relativity (X2C).", "structures": "Shapes, conformers and spins were searched with the learned potential OrbMol-v2. The lowest few of each spin were then relaxed in PBE0-D3(BJ), which also gave the harmonic vibrations. That used x2c-TZVPPall on C and H, and the energies' basis on other atoms.", "energies": "Single points on those structures, each with a search for lower electronic states, in x2c-TZVPPall (quadruple zeta from K on) with added diffuse functions, and with no counterpoise correction. Open shells are unrestricted, and so is a singlet where that lowers it. Each species has the spin that is lowest in ωB97M-V, which is the main method. ωB97M(2) is a double hybrid. Its second-order term can fail badly for a partly filled d shell, above all in the first row.", "thermal_terms": "An ideal gas at 1 bar, of rigid rotors with PBE0-D3(BJ)'s unscaled harmonic vibrations. The entropy of modes under about 100 cm⁻¹ is damped by Grimme's formula. Only one conformer counts, so entropies and free energies of floppy molecules are rough. All the methods share these terms, and the spin–orbit shift.", "charges_and_bond_orders": "Intrinsic charges and spin populations come from the DFT code's own form of intrinsic atomic orbitals, and bond orders are Wiberg–Mayer indices in similar orbitals.", "spin_orbit_coupling": "Its shift is that of self-consistent two-component PBE0, in a triple-zeta basis with spin–orbit core potentials on heavy atoms. A light degenerate radical has its first-order lowering instead, and a free F, Cl or Br atom has its hydride's shift plus that lowering (an atom's from the DFT code's built-in PBE atom)."}, "check_against_measurements": "This reaction counts as unchecked, as the check had too few cases like it. On 30 measured exchange enthalpies (nearly all the mean, per ligand, of replacing all of a centre's halides, methyls or hydrides with HF or water), ωB97M-V is off by a mean of 5 kJ/mol (11%), and passes the marks that were set beforehand.", "check_of_the_search": "Of 139 random reactions that were searched again, with 2.5 times the effort and other random starts, 0 of 263 species and 2 of 32 saddles came out over 4 kJ/mol lower. The largest fall in a barrier was 41 kJ/mol (13%). The reaction enthalpies moved by a mean of 0.1 kJ/mol (0.04%). That leaves out 1 whose repeat hadn't ended.", "products_less_reactants": {"enthalpy_at_298_K_kJ_per_mol": {"ωB97M-V": 133.8, "PBE0-D3(BJ)": 134.6, "r²SCAN-D4": 115.2, "ωB97M(2)": 140.3}, "agreement": "The 4 values agree on its sign. They span 25 kJ/mol, or 19% of ωB97M-V's.", "its_parts_kJ_per_mol": {"ωB97M-V electronic energy": 136.3, "spin–orbit shift": -2.4, "PBE0-D3(BJ) zero-point energy": 3.6, "heating to 298 K": -3.8}, "PBE0-D3(BJ)_entropy_at_298_K_J_per_mol_K": 72, "ωB97M-V_Gibbs_energy_at_1_bar_kJ_per_mol": {"298 K": 112, "500 K": 98, "700 K": 84}, "D3(BJ)_dispersion's_part_of_PBE0's_value_kJ_per_mol": 30.1}, "barrier": {"path": "One step, in the reactant's spin, in which one molecule of the co-reactant binds to the centre, and passes a hydrogen to the leaving ligand's donor atom. No other mechanism was searched, and one may be faster. Any complex of the two reactants isn't calculated here. Where a Lewis acid meets a base such as NH3 or H2O, the barrier from their complex can be higher by 100 kJ/mol or more.", "search": "It's the lowest found in 48 tries with the learned potential OrbMol-v2, refined in PBE0-D3(BJ). Only the potential's own saddle, which lies close by, was followed downhill to both sides.", "check_against_measurements": "This kind of step is unchecked, as the check had no such case. A check on 9 measured activation energies (of β-hydride elimination from alkyls of B, Al and Ga, and of the decay of SiH4, Si2H6 and GeH4) missed its marks, as only 5 gave a saddle in PBE0. With ωB97M-V added for such saddles, 9 of the same cases give one, and ωB97M-V is off by a mean of 10 kJ/mol (6.3%), and most on Si2H6, whose saddle lies under its products. Its changes between like molecules are 83% off, and too few are clear for a verdict.", "notes": ["In enthalpy the saddle lies below the separate products, so parting those takes more than this barrier."], "from_the_separate_reactants_to_the_saddle_without_tunnelling": {"enthalpy_at_298_K_kJ_per_mol": {"ωB97M-V": 64.8, "PBE0-D3(BJ)": 68.6, "r²SCAN-D4": 55.2, "ωB97M(2)": 67.6}, "agreement": "The 4 values agree on its sign. They span 13 kJ/mol, or 21% of ωB97M-V's.", "its_parts_kJ_per_mol": {"ωB97M-V electronic energy": 65.8, "spin–orbit shift": -1.9, "PBE0-D3(BJ) zero-point energy": 5.8, "heating to 298 K": -4.8}, "PBE0-D3(BJ)_entropy_at_298_K_J_per_mol_K": -157, "ωB97M-V_Gibbs_energy_at_1_bar_kJ_per_mol": {"298 K": 112, "500 K": 145, "700 K": 179}, "D3(BJ)_dispersion's_part_of_PBE0's_value_kJ_per_mol": -11.5}, "saddle_in_PBE0-D3(BJ)": {"imaginary_wavenumber_cm⁻¹": 169, "breaking": [{"bond": "O–H", "length_Å": 0.994, "order": 0.69}, {"bond": "Pt–N", "length_Å": 2.571, "order": 0.14}], "forming": [{"bond": "N–H", "length_Å": 1.724, "order": 0.15}, {"bond": "Pt–O", "length_Å": 2.629, "order": 0.11}], "moving_hydrogen's_intrinsic_charge_e": 0.36, "centre's_intrinsic_charge_e": 0.66, "atoms_Å": "Pt 0.000 0.000 0.000; C -2.377 2.767 -0.140; C -1.315 2.682 -1.223; C -1.894 2.127 -2.517; N -0.230 1.851 -0.768; C 1.048 2.105 -0.821; C 1.666 3.395 -1.241; N 1.688 0.978 -0.458; C 2.932 0.924 0.297; C 2.964 1.895 1.469; C 4.161 1.035 -0.597; H -2.781 1.772 0.055; H -3.196 3.416 -0.456; H -1.959 3.159 0.788; H -0.922 3.689 -1.412; H -2.717 2.751 -2.871; H -1.132 2.081 -3.297; H -2.269 1.117 -2.340; H 2.748 3.359 -1.163; H 1.407 3.614 -2.279; H 1.297 4.217 -0.625; H 2.942 -0.080 0.719; H 3.840 1.712 2.095; H 3.008 2.935 1.137; H 2.070 1.768 2.082; H 4.280 2.033 -1.021; H 5.063 0.815 -0.022; H 4.095 0.324 -1.422; C -3.359 -0.080 2.748; C -2.109 -0.874 3.084; C -1.249 -0.123 4.094; N -1.369 -1.120 1.866; C -0.422 -2.030 1.772; C -0.286 -3.215 2.687; N 0.425 -1.829 0.767; C 1.140 -2.920 0.134; C 0.313 -3.492 -1.014; C 2.502 -2.477 -0.364; H -3.954 0.108 3.643; H -3.084 0.881 2.308; H -3.980 -0.614 2.026; H -2.435 -1.820 3.542; H -0.364 -0.703 4.366; H -0.909 0.817 3.654; H -1.809 0.099 5.006; H 0.754 -3.379 2.968; H -0.871 -3.082 3.593; H -0.644 -4.121 2.191; H 1.292 -3.715 0.871; H 0.821 -4.332 -1.493; H 0.146 -2.715 -1.766; H -0.659 -3.841 -0.656; H 2.394 -1.633 -1.048; H 3.144 -2.174 0.465; H 2.997 -3.292 -0.895; O -2.403 -0.885 -0.593; H -2.219 -1.061 0.367; H -2.157 -1.691 -1.050"}}, "rates": {"method": "Transition-state theory for this one path, with no tunnelling or recrossing, for a free precursor molecule in 100 Pa of the co-reactant. It's capped where the step or its reverse would outrun the collisions of hard spheres 5 Å across. Where the two bind by over about 90 kJ/mol, most of the precursor can be held as their complex, and reacts more slowly than this. It's the forward rate alone, in the high-pressure limit, so a small molecule at a reactor's pressure can be far slower, and a surface far faster. The rates aren't checked against measurements, and an error of 10 kJ/mol changes one 8-fold at 300 °C. The methods share their entropies, whose error can be tenfold too, and isn't in the spread.", "200 °C": {"log10_of_the_rate_per_s": {"ωB97M-V": -5.6, "PBE0-D3(BJ)": -6.0, "r²SCAN-D4": -4.5, "ωB97M(2)": -5.9}, "spread_across_methods_in_powers_of_ten": 1.5, "in_ωB97M-V": {"set_by": "the saddle", "ΔH_kJ_per_mol": 65, "log10_of_the_prefactor_of_exp(−ΔH/RT)_per_s": 1.6}}, "300 °C": {"log10_of_the_rate_per_s": {"ωB97M-V": -4.3, "PBE0-D3(BJ)": -4.6, "r²SCAN-D4": -3.4, "ωB97M(2)": -4.5}, "spread_across_methods_in_powers_of_ten": 1.2, "in_ωB97M-V": {"set_by": "the saddle", "ΔH_kJ_per_mol": 65, "log10_of_the_prefactor_of_exp(−ΔH/RT)_per_s": 1.6}}, "400 °C": {"log10_of_the_rate_per_s": {"ωB97M-V": -3.4, "PBE0-D3(BJ)": -3.7, "r²SCAN-D4": -2.7, "ωB97M(2)": -3.6}, "spread_across_methods_in_powers_of_ten": 1.0, "in_ωB97M-V": {"set_by": "the saddle", "ΔH_kJ_per_mol": 66, "log10_of_the_prefactor_of_exp(−ΔH/RT)_per_s": 1.7}}}, "species": [{"species": "Pt(iPr-amd)2", "name": "bis(N,N'-diisopropylacetamidinato)platinum", "formula": "C16H34N4Pt", "spin": "singlet", "spins_tried": ["singlet", "triplet"], "starts_relaxed": {"by the learned potential": 58, "by DFT, until clearly higher": 4}, "in_PBE0-D3(BJ)": {"bonds_to_the_centre": [{"ligand": "iPr-amd", "count": 2, "binds": "by 2 of its 2 possible donor atoms", "distances_Å": {"Pt–N": [2.031, 2.062]}, "sum_of_those_bonds'_orders": 0.94, "ligand's_intrinsic_charge_e": -0.3}], "angles_degrees": {"N–Pt–N": [63, 115, 119, 177]}, "centre's_charge_e": {"intrinsic": 0.61, "Bader": 0.71}, "dipole_moment_D": 0.74, "highest_filled_level_eV": -4.71, "orbital_gap_eV": 4.48, "zero_point_energy_kJ_per_mol": 1287.6, "entropy_at_298_K_J_per_mol_K": 746, "strongest_harmonic_infrared_bands_[cm⁻¹,km/mol]": [[1205, 151], [1577, 469], [1607, 204], [1617, 330], [3125, 182]], "atoms_Å": "Pt 0.000 0.000 0.000; C -0.707 3.276 2.043; C -0.887 3.114 0.544; C -2.343 2.878 0.159; N -0.048 2.061 0.030; C 0.678 2.178 -1.069; C 0.986 3.473 -1.749; N 1.046 0.968 -1.447; C 1.932 0.586 -2.520; C 3.366 1.062 -2.309; C 1.392 0.932 -3.904; H -1.006 2.371 2.570; H -1.314 4.103 2.419; H 0.338 3.472 2.284; H -0.571 4.055 0.078; H -2.995 3.641 0.589; H -2.459 2.893 -0.926; H -2.670 1.898 0.508; H 1.767 3.355 -2.492; H 0.096 3.860 -2.251; H 1.310 4.218 -1.022; H 1.966 -0.503 -2.473; H 4.027 0.623 -3.060; H 3.458 2.147 -2.383; H 3.718 0.762 -1.321; H 1.373 2.008 -4.085; H 2.013 0.476 -4.679; H 0.374 0.555 -4.014; C -2.754 -0.011 2.811; C -1.501 -0.870 2.797; C -0.405 -0.305 3.692; N -1.015 -1.062 1.453; C -0.614 -2.235 0.989; C -0.880 -3.554 1.636; N 0.067 -2.027 -0.118; C 0.651 -3.001 -0.996; C 0.143 -2.803 -2.417; C 2.172 -2.953 -0.911; H -3.143 0.089 3.827; H -2.545 0.988 2.430; H -3.527 -0.453 2.182; H -1.780 -1.852 3.197; H 0.430 -1.004 3.763; H -0.017 0.624 3.272; H -0.778 -0.106 4.699; H -0.625 -4.379 0.976; H -0.290 -3.658 2.549; H -1.932 -3.644 1.908; H 0.334 -3.999 -0.672; H 0.612 -3.510 -3.104; H 0.355 -1.790 -2.761; H -0.938 -2.942 -2.456; H 2.534 -1.948 -1.129; H 2.506 -3.209 0.095; H 2.628 -3.649 -1.618"}}, {"species": "H2O", "name": "water", "formula": "H2O", "smiles": "O", "spin": "singlet"}, {"species": "Pt(OH)(iPr-amd)", "name": "(N,N'-diisopropylacetamidinato)(hydroxo)platinum", "formula": "C8H18N2OPt", "spin": "singlet", "spins_tried": ["singlet", "triplet"], "starts_relaxed": {"by the learned potential": 54, "by DFT, until clearly higher": 3}, "in_PBE0-D3(BJ)": {"bonds_to_the_centre": [{"ligand": "OH", "count": 1, "distances_Å": {"Pt–O": 1.904}, "bond_order": 0.71, "relaxed_force_constant_N_per_m": 349, "ligand's_intrinsic_charge_e": -0.5}, {"ligand": "iPr-amd", "count": 1, "binds": "by 2 of its 2 possible donor atoms", "distances_Å": {"Pt–N": [1.985, 2.022]}, "sum_of_those_bonds'_orders": 1.18, "ligand's_intrinsic_charge_e": -0.08}], "angles_degrees": {"N–Pt–N": [63], "N–Pt–O": [133, 163]}, "centre's_charge_e": {"intrinsic": 0.58, "Bader": 0.66}, "dipole_moment_D": 4.81, "highest_filled_level_eV": -5.82, "orbital_gap_eV": 4.29, "zero_point_energy_kJ_per_mol": 678.5, "entropy_at_298_K_J_per_mol_K": 540, "strongest_harmonic_infrared_bands_[cm⁻¹,km/mol]": [[639, 128], [1455, 92], [1550, 255], [1654, 172], [3130, 124]], "atoms_Å": "Pt 0.000 0.000 0.000; O 1.028 0.093 1.600; H 0.760 0.840 2.143; C 2.488 -0.012 -2.464; C 1.502 1.147 -2.412; C 2.076 2.331 -1.657; N 0.242 0.760 -1.817; C -0.711 0.030 -2.398; C -0.954 -0.097 -3.858; N -1.350 -0.533 -1.408; C -2.393 -1.524 -1.455; C -1.808 -2.917 -1.260; C -3.447 -1.211 -0.408; H 2.085 -0.852 -3.034; H 3.426 0.300 -2.928; H 2.701 -0.362 -1.452; H 1.274 1.464 -3.438; H 1.371 3.162 -1.645; H 2.285 2.045 -0.624; H 3.008 2.664 -2.116; H -0.308 -0.866 -4.288; H -1.988 -0.373 -4.058; H -0.740 0.845 -4.363; H -2.859 -1.477 -2.446; H -1.292 -2.973 -0.299; H -2.597 -3.672 -1.273; H -1.087 -3.153 -2.044; H -4.252 -1.948 -0.437; H -3.000 -1.228 0.588; H -3.872 -0.220 -0.569"}}, {"species": "HiPr-amd", "name": "N,N'-diisopropylacetamidine", "formula": "C8H18N2", "smiles": "CC(=NC(C)C)NC(C)C", "spin": "singlet"}], "run_times": ["search over shapes, conformers and spins, with the learned potential OrbMol-v2, 4 runs (3 to 55 atoms): 13 to 1,554 s each on 4 vCPUs (AMD EPYC).", "PBE0-D3(BJ) relaxations and vibrations, in the DFT code (55 atoms): 2,013 s on 32 vCPUs (AMD EPYC).", "single points in four functionals, with PBE0's charges and bond orders, in the DFT code, 2 runs (55 to 58 atoms): 697 to 1,292 s each on 32 vCPUs (AMD EPYC).", "PBE0-D3(BJ) relaxations and vibrations, in the DFT code (3 atoms): 7 s on 4 vCPUs (AMD EPYC).", "single points in four functionals, with PBE0's charges and bond orders, in the DFT code (3 atoms): 13 s on 4 vCPUs (AMD EPYC).", "PBE0-D3(BJ) relaxations and vibrations, in the DFT code, 2 runs (28 to 30 atoms): 95 to 1,147 s each on 16 vCPUs (AMD EPYC).", "single points in four functionals, with PBE0's charges and bond orders, in the DFT code, 2 runs (28 to 30 atoms): 60 to 811 s each on 16 vCPUs (AMD EPYC).", "PBE0 single points without and with spin–orbit coupling, in the DFT code, 2 runs (30 to 55 atoms): 60 to 101 s each on 16 vCPUs (AMD EPYC).", "PBE0 single points without and with spin–orbit coupling, in the DFT code (3 atoms): 3 s on 4 vCPUs (AMD EPYC).", "PBE0 single points without and with spin–orbit coupling, in the DFT code (28 atoms): 14 s on 8 vCPUs (AMD EPYC).", "search for the saddle point, with the learned potential OrbMol-v2 (58 atoms): 5,014 s on 4 vCPUs (AMD EPYC).", "PBE0-D3(BJ) saddle search and vibrations, in the DFT code (58 atoms): 1,493 s on 32 vCPUs (AMD EPYC).", "PBE0 single points without and with spin–orbit coupling, in the DFT code (58 atoms): 89 s on 32 vCPUs (AMD EPYC)."]}